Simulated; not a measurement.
{"formula": "BaCu2Al9", "space_group": "I4_1/amd", "property": "orbital make-up of the electronic states", "method": {"name": "r²SCAN, with Löwdin's projections of the states", "program": "our DFT code", "known_error": "In our tests on 61 crystals, our DFT code and VASP agreed within 0.05 eV on a centre and 1 point on a share nine times in ten, but another choice of orbitals often changes a share by 10 to 60% of itself, and typically moves a centre by 0.1 eV, or by 0.3 for an early metal's d and 0.7 for a metal's p."}, "notes": ["Our DFT code projects the states on free atoms' orbitals, made orthogonal by Löwdin's method, and our own script averages over energy, so counts and shares are approximate.", "A shell's centre is the mean energy of the middle 80% of its filled states, over all its element's atoms, and its marks are the means around their 10% and 90% points. Its count includes its share of the bonds, so a formally empty shell has one too.", "Energies are from the Fermi level, and states are counted down to −12 eV, or −17 for Ba 5p and Al 3p. A shell may have gaps between its marks, so its centre is a mean and needn't be a level. Weight in a distant band can pull a mark far out, and the centre too.", "Densities of states are of both spins, and are converged to about 5%, except beside narrow peaks and in dips. Those at the Fermi level are averaged over about 0.1 eV, so beside a steep edge they take in its tail.", "The rest of the states lies in shells that aren't named, such as most elements' outer s, or in no orbital, as between the atoms. Most metals' empty p shells aren't projected on, so their neighbours' counts and shares take in part of that weight.", "The empty d shell of Ba is projected on for the shares, and not for the counts.", "The d shell of Ba is wide enough to take in part of the neighbours' states, so its weight at the Fermi level can be too high.", "These states are calculated without spin–orbit coupling, which would split Ba 5p."], "values": {"filled_shells": {"Ba 5p": {"electrons_per_atom": 5.9, "centre_eV": -13.62, "lower_mark_eV": -13.7, "upper_mark_eV": -11.3}, "Cu 3d": {"electrons_per_atom": 9.7, "centre_eV": -4.18, "lower_mark_eV": -5.0, "upper_mark_eV": -3.2}, "Al 3p": {"electrons_per_atom": 2.3, "centre_eV": -4.12, "lower_mark_eV": -8.7, "upper_mark_eV": -0.9}}, "states_at_the_fermi_level_per_eV_per_atom": 0.35, "mean_states_per_eV_per_atom_in_ranges_from_the_fermi_level": {"−1.5 to 0 eV": 0.32, "−0.3 to 0 eV": 0.38, "0 to 0.3 eV": 0.38, "0 to 1.5 eV": 0.43}, "shares_at_the_fermi_level_percent": {"Al 3p": 51, "Ba 5d": 10, "Cu 3d": 5, "the rest": 34}, "states_at_the_fermi_level_per_eV_per_atom_of_its_element": {"Ba 5d": 0.44, "Cu 3d": 0.095, "Al 3p": 0.24}}, "structure": {"origin_choice": 2, "cell": {"a": 10.809, "c": 7.215}, "sites": [["Ba", "4a", 0, 0.75, 0.125], ["Cu", "8d", 0, 0, 0.5], ["Al", "4b", 0, 0.25, 0.375], ["Al", "32i", 0.1246, 0.0491, 0.19]], "relaxed_in": "r²SCAN", "starting_structure": "a calculated one from the Alexandria database"}, "ground_state": {"method": "r²SCAN", "program": "our DFT code", "energy_above_hull_meV_per_atom": 64, "magnetic_order": "none"}, "notes_on_the_results": {"notes": ["Within 1.5 eV of the Fermi level the density of states, per eV and atom and averaged over about 0.1 eV, is highest (0.48) at +0.80 eV. Within 1.5 eV of the Fermi level it is lowest (0.25) at −0.90 eV."]}, "run_times": {"this_property": ["Our DFT code, r²SCAN single point with density of states, 2 runs (24 atoms, 6×6×6 k-mesh, 11×11×11 k-mesh for the density of states): 48 to 50 s each on 16 vCPUs (AMD EPYC).", "Of these, the runs added for the analysis of the shells (methods run: r²SCAN) used 13 vCPU-minutes.", "Of these, the runs added for the analysis of the Fermi level (methods run: r²SCAN) used 13 vCPU-minutes.", "A calculation may also rest on runs that weren't added for it."]}}